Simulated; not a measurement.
{"formula": "CePt2", "space_group": "Fd-3m", "property": "relaxed structure and ground state", "method": {"name": "LDA", "program": "dft", "in_general": "The crystal is relaxed with density functional theory in a plane-wave PAW code, using LDA, the local density approximation, with spin. DFT starts from a learned potential's guess (PET-MAD or PET-OMat) where that lies near the starting structure, and from the starting structure too where the guess goes far. A few collinear magnetic orders are tried wherever a moment survives, and the relaxation keeps the starting symmetry unless such an order lowers it. All this is at 0 K, for perfectly ordered crystals, without zero-point energy, spin–orbit coupling, a Hubbard U or long-range dispersion forces.", "caveats": ["Its PAW files were made for PBE, and in tests two programs' LDA formation energies typically differed by 0.01 eV per atom, and by 0.02 in oxides."]}, "notes": ["Ce's 4f electrons are in the valence. Functionals often place such levels poorly, and we haven't tested LDA on them."], "caution": "Some of these results are doubtful; see the notes after them.", "values": {"volume_Å3_per_atom": 18.26, "density_g_per_cm3": 16.07, "formation_energy_eV_per_atom": -0.965, "band_gap_eV": 0.0, "magnetic_order": "ferromagnetic", "net_spin_moment_μB_per_formula_unit": 0.52, "largest_atomic_spin_moment_μB": 0.49}, "structure": {"origin_choice": 2, "cell": {"a": 7.596}, "sites": [["Ce", "8a", 0.125, 0.125, 0.125], ["Pt", "16d", 0.5, 0.5, 0.5]], "relaxed_in": "LDA", "starting_structure": "a calculated one from the Materials Project", "before_relaxation": {"space_group": "Fd-3m", "origin_choice": 2, "cell": {"a": 7.762}, "sites": [["Ce", "8a", 0.125, 0.125, 0.125], ["Pt", "16d", 0.5, 0.5, 0.5]]}}, "notes_on_the_results": {"notes": ["Relaxed CePt₂: space group Fd-3m, 6 atoms in the primitive cell, 18.26 Å³ per atom, 16.07 g/cm³", "Neighbours: Ce has 12 Pt at 3.15 Å and 4 Ce at 3.29 Å. Pt has 6 Pt at 2.69 Å and 6 Ce at 3.15 Å [icosahedron].", "Formation energy: −0.965 eV per atom, from fcc Ce (space group Fm-3m) and fcc Pt (space group Fm-3m).", "Magnetism: undecided, since the lowest states are too close to rank with confidence. One has opposed spins and no net moment, and the results here are for another, which is ferromagnetic, with a net moment of 0.52 μB per formula unit (μ₀M = 0.111 T). The moments within atomic spheres, whose radii are about 0.4 of each atom's shortest bond and so grow with it, are Ce 0.49 μB. DFT often gives a metal weak moments that the real one lacks, so these may not be real.", "This is the lowest state found from six collinear starts. On the structure relaxed from parallel spins, rougher runs with fewer k-points give the states these energies in meV per Ce, by the share of Ce–Ce pairs that are opposed: parallel, 0; 1/4 at 3.29 Å (0.4 μB on Ce), +1.2; half at 3.29 Å (0.3 μB on Ce), +2.5; no moments, +2.9. With the full k-points, and relaxed only where that promised a gain, the best other state lies 1.0 meV per Ce higher.", "Band gap (LDA): none, so it is a metal. The density of states at the Fermi level, averaged over about 0.1 eV, is 2.31 per eV per atom. Its spin polarisation is 66%, in favour of the majority spin."]}, "run_times": {"this_calculation": ["LDA single point, 26 runs: from 1 s (6 atoms, 7×7×7 k-mesh, light settings) to 80 s (12 atoms, 256 k-points, spin-polarised, light settings) on 4 vCPUs (AMD EPYC), summing to 13 min.", "LDA single point, 9 runs (spin-polarised): from 18 s (6 atoms, 9×9×9 k-mesh) to 1.7 min (12 atoms, 512 k-points) on 16 vCPUs, summing to 7.8 min.", "LDA relaxation, 2 runs (6 atoms, 7×7×7 k-mesh, spin-polarised, 4 steps): 30 to 32 s each on 4 vCPUs (AMD EPYC).", "LDA single point with band energies (6 atoms, 1,024 k-points, bands at 72 k-points, spin-polarised): 32 s on 4 vCPUs (AMD EPYC).", "LDA single point with band energies (6 atoms, 1,024 k-points, bands at 72 k-points, spin-polarised): 76 s on 16 vCPUs (Intel Xeon).", "Together these used 3.4 vCPU-hours."]}}